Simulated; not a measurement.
{"formula": "Rh6AuIn5", "space_group": "Cmmm", "property": "optical response and colour of a metal", "method": {"name": "r²SCAN", "program": "dft", "known_error": "In our tests on 21 metals, its reflectance near 633 nm missed the measured one by 4 percentage points in the median, but by 19 to 28 in copper, TiN and AuAl₂, and in an earlier test by 38 in VN."}, "notes": ["The spectrum is that of independent particles, without local fields or spin–orbit coupling. The free electrons' damping isn't calculated, but taken as 0.1 eV. The transitions between bands are smeared by 0.1 eV, and their lifetimes, which would smooth peaks and dips, are left out.", "A reflectance is a flat surface's at normal incidence, and the colour is that of its mirror reflection in daylight. They and ε are means over polarisations. The film is free-standing and has that mean ε, and the sunlight is AM1.5G. The sphere is far smaller than the wavelength, and a value for a range is a mean over photon energy.", "The lowest plasmon is taken as the first energy at which ε₁ rises through zero with an ε₂ under 2, or under 5 if that zero is sharp. The strongest peak of energy loss can lie far higher. Over 8 eV ε₁ often grazes zero, so the plasmon can be many eV wide, and another zero could have counted. Its energy hasn't been tested against measurement."], "values": {"unscreened_plasma_energy_of_free_electrons_eV": 4.03, "least_unscreened_plasma_energy_over_polarisations_eV": 3.96, "polarisation_of_plasmon_and_onset": "none, as they are those of the mean ε", "lowest_plasmon_eV": 12.26, "interband_onset_eV": null, "reflectance_percent": {"450 nm": 48, "550 nm": 54, "633 nm": 55, "650 nm": 55}, "permittivity_at_633_nm": {"ε1": -0.75, "ε2": 21}, "interband_ε2": {"0.5 eV": 37, "0.75 eV": 27, "1 eV": 27, "1.25 eV": 25, "1.5 eV": 23, "2 eV": 21, "3 eV": 10, "5 eV": 8.0}, "plasmonic_quality_−ε1/ε2_at_633_nm": 0.03, "colour_CIELAB": {"L*": 78, "a*": -1, "b*": 5, "C*": 5}, "sunlight_absorbed_by_an_opaque_piece_percent": 45, "daylight_through_a_10_nm_film_percent": 25, "width_of_hyperbolic_range_eV": 0.0, "absorption_of_a_small_sphere_in_water_um2_per_um3": {"400 to 700 nm": 19, "700 to 1350 nm": 5.5}, "mean_interband_ε2_from_800_to_2500_nm": 27}, "structure": {"cell": {"a": 4.513, "b": 13.546, "c": 6.394}, "sites": [["Rh", "4k", 0, 0, 0.2581], ["Rh", "8n", 0, 0.3304, 0.2498], ["Au", "2b", 0.5, 0, 0], ["In", "2c", 0.5, 0, 0.5], ["In", "4i", 0, 0.1613, 0], ["In", "4j", 0, 0.1669, 0.5]], "relaxed_in": "r²SCAN", "starting_structure": "a calculated one from the Alexandria database"}, "ground_state": {"method": "r²SCAN", "program": "dft", "energy_above_hull_meV_per_atom": 0, "magnetic_order": "none"}, "notes_on_the_results": {"notes": ["The free electrons' plasma energy is 4.03 eV (4.1 along a, 4.0 along b and 4.0 along c). The mean ε₁ first rises through zero at 0.90 eV, but with an ε₂ of 29 that is too damped to count as a plasmon. The lowest zero that is sharp, or has little loss, is the plasmon at 12.26 eV.", "Up to 8 eV, the mean ε₂ of the transitions between bands has a local peak of 9.6 at 7.0 eV. It is already over 1 at 0.3 eV, the lowest energy that is looked at, so no onset is given. A clear window, in which it stays under 1 just above the plasmon, is looked for only where the plasmon lies under 5 eV.", "Between 0.5 and 5 eV, a small sphere of it in water absorbs with its most prominent peak at 3.72 eV, where its cross-section for each volume is 45 μm² per μm³ and ε is 0.29 + 6.6i. The sphere's plasmon needs ε₁ near −3.5 and a small ε₂.", "From 0.82 eV to 1.24 eV, ε₁ is negative for one polarisation and positive for another, and that is the widest of several such stretches. But to count as hyperbolic it has to be larger in size than ε₂ in both, and no such range is 0.05 eV wide. Within that stretch it comes nearest at 0.92 eV, where ε is −4.1 + 31i along a, 1.7 + 28i along b and 3.7 + 28i along c."]}, "run_times": {"this_property": ["r²SCAN single point with independent-particle optics (12 atoms, 320 k-points, 80-point k-mesh for the optics, 184 bands, k·p interpolation between the k-points): 2.5 min on 4 vCPUs (AMD EPYC)."]}}